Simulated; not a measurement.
{"title": "Selective deposition: Ru(EtCp)₂ [bis(ethylcyclopentadienyl)ruthenium] on a layer of the inhibitor tBuCOOH [pivalic acid] on bare Cu(111)", "layer": {"each_molecule_binds_by": "tBuCOOH → C₅H₉O₂* + ½ H₂", "molecules_in_the_full_cell": 5, "molecules_per_nm2": 3.4, "note": "The layer is taken as given here, whether or not it would form and last at a process's temperature."}, "notation": "A star marks what is bound to the surface, and an inhibitor's group is written as its formula in square brackets.", "series": [{"series": "Selective deposition: Ru(EtCp)₂ [bis(ethylcyclopentadienyl)ruthenium] on a layer of tBuCOOH [pivalic acid] on each surface", "what_changes": "the surface"}, {"series": "Selective deposition: each precursor on a layer of tBuCOOH [pivalic acid] on bare Cu(111)", "what_changes": "the precursor"}, {"series": "Selective deposition: Ru(EtCp)₂ [bis(ethylcyclopentadienyl)ruthenium] on a layer of each inhibitor on bare Cu(111)", "what_changes": "the inhibitor"}], "method": {"slab": "The slab was cut from the bulk crystal, with 4 atomic layers. The lowest 2 are held at the bulk's places. Its pattern was then repeated in a wider cell. Learned potentials proposed the layer's packing. For this record DFT relaxed all but the 54 held atoms of the slab's 188 (Cu₁₀₈C₂₅H₄₅O₁₀), in a periodic cell of 13.08 by 13.08 Å at 120° (1.48 nm²) that is 32.5 Å high. Those atoms and that height are the full layer's.", "dft": "Plane-wave PAW DFT, with a cutoff of 540 eV (around which the plane waves fade out), a 2×2 mesh of k-points shifted from Γ by 0.5 and 0.5 of a step, Gaussian smearing of 0.2 eV and a dipole correction. Each gas is one molecule in a box, at the same cutoff. Structures were converged on r²SCAN+rVV10's own forces, to 0.05 eV/Å, or at worst 0.1, unless a doubt says otherwise, by our optimiser, in which a learned potential only chooses the next point. Each energy is then a single point with a search for lower electronic states, magnetic ones included. The values in optB88-vdW and rev-vdW-DF2 are such single points on r²SCAN+rVV10's structures, and not those methods' own minima or saddles.", "search": "The structures were proposed by the potential PET-MAD (PET-MAD-S 1.6, learned from r²SCAN without spin), with D3(BJ) added. For binding, the whole precursor was dropped on the layer from up to 26 starts, and the lowest were briefly annealed with the layer. A reaction's own start counts as bound too, unless the potential's way in to it has a hump that would hinder it. A lower start behind such a hump is noted, or listed as a reaction if it binds by over 1.8 eV. Each search's energies count from the lowest, in DFT, of a few forms of the layer alone, among them any lower one that it had itself made. These reactions were searched, unless a note says otherwise: up to three sorts with the face itself, at the roomiest places that the layer leaves, and the likeliest of a few sorts of attack on the inhibitor. For each, the precursor was lowered into the layer from up to 26 starts, held with its bonds half made, and annealed. The lowest structures were climbed to saddles, or scanned along those bonds. Where the top was low, the precursor was also drawn back out by stages, to look for a higher point on its way in. DFT then converged the best path's top and its products, but didn't follow the path between them. A saddle has a negative curvature in DFT along the reacting bonds, and may have soft unstable motions besides. Where none was reached, the top is a structure that springs held, without the springs' energy, which can lie above or below the true saddle. Where the way in has a top too, the values are for the one whose free energy at 500 K is estimated to be higher, and each rate takes whichever is higher by its own method and temperature. One search or more was repeated with springs that keep the face's reacting atoms or the attacked inhibitor in place, as its first path had strayed. That can also bar a real path, such as one that pulls an atom out of the face. A second learned potential also annealed some of the best structures, and its structure is used where DFT found that clearly lower. A lower pose or path, or another reaction altogether, may exist.", "states": "All of these are r²SCAN+rVV10's, unless a key names another method. An atom's number is its place in the cell, and a bonded neighbour is any atom within about 1.3 times the sum of the covalent radii, which at a saddle can be a mere contact. Energies count from the surface before the step, with any arriving gas far away. The dipole is the whole cell's, and is positive where its positive end is on top. The room above a site is the mean distance to the inhibitors' nearest heavy atom from points 1.5, 3 and 4.5 Å above it, each counted up to 6 Å. Positions are those of the precursor and the atoms that hold it, with the vacuum along +z.", "rates": "Rates are by transition-state theory, from each named method's energies on r²SCAN+rVV10's structures, with a value for each temperature. The spread is the range of the methods' logarithms. rev-vdW-DF2 and optB88-vdW are close kin, so their agreement shows little. Gases are ideal, with their translation, rigid rotation, symmetry number and spin. Estimated vibrations come from a rule of ours, which turns a gas's rigid motions into soft vibrations and is fitted to calculated ones, so their prefactors are only typical ones. On 919 calculated states, most of them outside that fit, it misses the free energy's thermal part by 12% on average (about 13-fold in a rate at 280 °C), and by far more with bulky ligands, so it's shifted to match a like calculated state where there is one. For a bulky precursor that is bonded or reacting on an insulator's layer, that shift instead comes from fits of ours to how tightly its structure is held, made on about 4,000 calculated states. With each face left out in turn, they miss those states' thermal part by 5% on average (about threefold in a rate at 250 °C). They're less sure in the most crowded states, and at a top that is no saddle. On a conductor's layer the same fits are used, and are less sure, since they were made on insulators. They're corrected there by half of their mean miss on the clean face, for that precursor or else for others. Every site is taken to cover 0.2 nm², to match the calculated one, to ignore its neighbours and to trap each molecule that strikes it while it's empty. Desorption follows from that by detailed balance. “At once” marks a constant over kT/h, about 10¹³ s⁻¹, where this theory fails and no spread is given. A reaction's rate is how fast an unreacted site is converted for good, if that were its only reaction. A product can fall back until its by-product leaves, or until a further step uses it up, which is assumed to take a second. Only the time that a site spends unreacted is counted, so a rate can exceed that step's. An H atom that splits off an arriving molecule on a metal is assumed not to return. The rate includes the wait for a molecule, so it can't exceed the collisions, and methods that all reach that limit may still differ on the barrier. Tunnelling, other conformers and a weakly bound molecule's free gliding are left out, so the spread isn't the whole error. These are single steps on an ideal face, and not rates of growth."}, "known_errors": ["This method's transition states missed our check against measurements: r²SCAN+rVV10 put 18 of 19, mostly of small molecules on silicon and metals, lower against the gas than experiments do, and was off by 0.38 eV on average (76% of their mean size, or 3.7 decades in a rate at 250 °C), and rev-vdW-DF2 by 0.30 eV (59%). A second check judged r²SCAN+rVV10's mean errors by pass marks that we fixed beforehand. Its measurements are mostly of small molecules, and its desorptions mostly of weakly bound ones, near 200 K. The 55 free-energy barriers to desorption from metals were 22% off, mostly too high, which passes, but is no better than guessing one value for all (rev-vdW-DF2 was 30% off, mostly too low, and misses). Without Au and Ag r²SCAN+rVV10's error is 32%, which would miss. The 31 on bare oxides and graphite were 18% off, which passes (rev-vdW-DF2 was 29% off, and misses). The 20 prefactors of desorption were 1.5 decades off, mostly too high, which only just passes, but is no better than guessing one value for all. The 16 free-energy barriers to a first reaction on metals were 26% off, mostly too low, which misses (rev-vdW-DF2 was 26% off, mostly too low, and misses). The 14 free-energy barriers to a layer's decomposition on metals were 51% off, mostly too high, which misses, and is no better than guessing one value for all (rev-vdW-DF2 was 50% off, and misses). The worst was four times too high, in a perfect layer that left its fragments no free site, and 3 more layers gave no value. The 10 chances that a precursor reacts at a collision were 4.2 decades off, too high in 8, which misses, and is no better than guessing one value for all (rev-vdW-DF2 was 4.0 decades off, too high in 8, and misses). About half of those references are our estimates from the dose that saturates a face, whereas the calculation is for its best site. The 12 chances that H₂ or CH₄ reacts at a collision with a metal were 1.6 decades off, too high in 12, which passes (rev-vdW-DF2 was 1.0 decades off, too high in 10, and passes). The 43 full layers' densities were 27% off, which misses. On metals the outcome was right for 42 of 43 molecules that react on heating, and 18 of 27 that leave whole, which misses. Another 5 of its slowest cases hadn't ended. No rate was checked for a precursor of Mo, Ru or Hf, on a native oxide, or for any precursor on a layer.", "The layer is one packing in a small periodic cell, on an ideal slab, and a missing molecule repeats in every cell. A real layer has a range of gaps, and boundaries and dirt, and can spread aside to make room. A co-reactant can also change it, as by hydrolysing a silane's remaining ligands. So these numbers don't say whether a real film grows. No barrier in a layer has been checked against a measurement.", "Forty cases on layers were searched again, from another seed and with twice the effort. In r²SCAN+rVV10, 76 bound states moved by 0.06 eV on average (5% of the binding), and three were lower by 0.2 to 0.9 eV. 126 reactions' tops moved by 0.15 eV (13% of their mean distance from the gas's level): 12 were lower by 0.2 to 1.3 eV, and 14 higher by 0.2 to 1.0. So the fastest rate at 250 °C moved over a hundredfold on 17 of 75 faces. Both searches share their potentials and their rules for sites, and can miss the same path.", "Outside the rates, energies are electronic ones, extrapolated to no smearing, with no zero-point, thermal or entropy terms and no spin–orbit coupling. They hold for this slab and coverage, and the slab's size wasn't varied for this case.", "These are calculated steps on ideal slabs, and no forecast of whether or where a film grows, even where the methods agree. A rule that we built on such steps called 22 of 50 published cases of selective deposition rightly (44%), where always saying “no selectivity” gets 25."], "on_the_full_layer": {"the_layer_alone": {"room_above_the_roomiest_site_Å": 2.6, "work_function_eV": 4.08, "dipole_e_Å": 0.72}, "binding": {"value": {"quantity": "adsorption energy of the whole precursor, which is negative where it binds", "eV": {"r²SCAN+rVV10": -0.55, "optB88-vdW": -0.72, "rev-vdW-DF2": -0.49}, "agreement": "The slab's 3 methods with dispersion agree on the sign, and span 0.23 eV, or 42% of r²SCAN+rVV10's value."}, "held_by": "no bond or hydrogen bond, going by distances", "shortest_distances_Å": {"its H to an inhibitor's H": 2.21}, "height_of_its_Ru_above_the_undisturbed_layer's_highest_heavy_atom_Å": 3.9, "bader_charge_of_the_bound_molecule_e": 0.0}, "reactions": [{"sort": "scission of its Ru–EtCp bond", "equation": "Ru(EtCp)₂ → Ru(EtCp)* + EtCp*", "outcome": "Its products didn't keep their bonds as DFT relaxed them."}, {"sort": "scission of one of its C–H bonds", "equation": "Ru(EtCp)₂ → C₁₄H₁₇Ru* + H*, by C–H scission"}, {"sort": "an attack at the O that anchors the inhibitor, with a ligand going to the face's Cu", "equation": "[C₅H₉O₂]* + Ru(EtCp)₂ → EtCp* + [C₅H₉O₂]Ru(EtCp)*", "outcome": "Its products didn't keep their bonds as DFT relaxed them."}], "rates": {"celsius": [150, 250, 350], "gas_pressure_Pa": 10, "log10_collisions_with_a_site_per_second": [4.2, 4.1, 4.1], "the_whole_molecule": {"vibrations": "estimated", "entropy_of_adsorption_J_per_mol_K_at_250_C_and_1_bar": -198, "desorption": {"log10_rate_constant_per_second": {"r²SCAN+rVV10": ["at once", "at once", "at once"], "rev-vdW-DF2": ["at once", "at once", "at once"], "optB88-vdW": [10.9, 12.4, "at once"]}}, "log10_share_of_sites_taken_if_it_did_not_react": {"r²SCAN+rVV10": [-8.8, -9.9, -10.6], "rev-vdW-DF2": [-9.5, -10.4, -11.1], "optB88-vdW": [-6.8, -8.2, -9.2], "spread": [2.7, 2.2, 1.9]}}, "reactions": [{"equation": "Ru(EtCp)₂ → C₁₄H₁₇Ru* + H*, by C–H scission"}]}}, "on_the_layer_with_one_molecule_missing": {"the_layer_alone": {"room_above_the_roomiest_site_Å": 4.0, "work_function_eV": 4.15, "dipole_e_Å": 0.68}, "binding": {"doubts": ["Some of these results are doubtful; see the notes after them."], "value": {"quantity": "adsorption energy of the whole precursor, which is negative where it binds", "eV": {"r²SCAN+rVV10": -0.82, "optB88-vdW": -0.8, "rev-vdW-DF2": -0.39}, "agreement": "The slab's 3 methods with dispersion agree on the sign, and span 0.43 eV, or 52% of r²SCAN+rVV10's value."}, "held_by": "no bond or hydrogen bond, going by distances", "shortest_distances_Å": {"its C to the face's Cu": 2.71}, "height_of_its_Ru_above_the_undisturbed_layer's_highest_heavy_atom_Å": -0.1, "bader_charge_of_the_bound_molecule_e": 0.03, "notes_on_the_results": {"doubts": ["The search moved inhibitors by up to 2.0 Å across the face, and the energies include that. No barrier to those moves was calculated, so the layer may block more than this shows."]}}, "reactions": [{"sort": "scission of its Ru–EtCp bond", "equation": "Ru(EtCp)₂ → Ru(EtCp)* + EtCp*", "outcome": "Its products didn't keep their bonds as DFT relaxed them."}, {"sort": "scission of one of its C–H bonds", "equation": "Ru(EtCp)₂ → C₁₄H₁₇Ru* + H*, by C–H scission"}, {"sort": "an attack at the O that anchors the inhibitor, with a ligand going to the face's Cu", "equation": "[C₅H₉O₂]* + Ru(EtCp)₂ → EtCp* + [C₅H₉O₂]Ru(EtCp)*", "outcome": "Its products didn't keep their bonds as DFT relaxed them."}], "rates": {"celsius": [150, 250, 350], "gas_pressure_Pa": 10, "log10_collisions_with_a_site_per_second": [4.2, 4.1, 4.1], "the_whole_molecule": {"vibrations": "estimated", "entropy_of_adsorption_J_per_mol_K_at_250_C_and_1_bar": -198, "desorption": {"log10_prefactor_per_second_at_250_C": 18.2, "arrhenius_activation_energy_eV_at_250_C": {"r²SCAN+rVV10": 0.71, "optB88-vdW": 0.68}, "log10_rate_constant_per_second": {"r²SCAN+rVV10": [9.8, 11.4, 12.5], "rev-vdW-DF2": ["at once", "at once", "at once"], "optB88-vdW": [10.1, 11.7, 12.7]}}, "log10_share_of_sites_taken_if_it_did_not_react": {"r²SCAN+rVV10": [-5.6, -7.3, -8.4], "rev-vdW-DF2": [-10.8, -11.5, -11.9], "optB88-vdW": [-5.9, -7.5, -8.6], "spread": [5.2, 4.2, 3.5]}}, "reactions": [{"equation": "Ru(EtCp)₂ → C₁₄H₁₇Ru* + H*, by C–H scission"}]}}, "run_times": ["annealing of the layer with the learned potential PET-MAD and D3(BJ), 2 runs (172 to 188 atoms): 456 to 484 s each on 16 vCPUs (AMD EPYC).", "search for the precursor's poses on the layer with the learned potential PET-MAD and D3(BJ), 2 runs (205 to 221 atoms): 793 to 1,570 s each on 16 vCPUs (AMD EPYC, Intel Xeon).", "search for the precursor's reaction in the layer with the learned potential PET-MAD and D3(BJ), 8 runs (205 to 221 atoms): 3,459 to 5,754 s each on 16 vCPUs (AMD EPYC, Intel Xeon).", "r²SCAN+rVV10 relaxation of a molecule in the DFT code, with the learned potential PET-MAD choosing the steps, 2 runs (33 atoms): 48 to 336 s each on 16 vCPUs (AMD EPYC).", "r²SCAN+rVV10 single point of a molecule in the DFT code, with a search for lower electronic states (33 atoms): 36 s on 16 vCPUs (AMD EPYC).", "r²SCAN+rVV10 relaxation, with the learned potential PET-MAD choosing the steps, 18 runs (172 to 221 atoms): 153 to 3,133 s each on 16 vCPUs (AMD EPYC, Intel Xeon).", "anneals by molecular dynamics, and relaxations with a learned potential, and not DFT, 6 runs (205 to 221 atoms): 96 to 257 s each on one shared H100.", "r²SCAN+rVV10 single point, with a search for lower electronic states, 7 runs (172 to 221 atoms): 1,323 to 5,099 s each on 16 vCPUs (AMD EPYC, Intel Xeon).", "r²SCAN+rVV10 search for a saddle in the DFT code, with the learned potential PET-MAD choosing the steps, 4 runs (205 to 221 atoms): 662 to 1,975 s each on 16 vCPUs (AMD EPYC, Intel Xeon).", "rev-vdW-DF2 single point, with a search for lower electronic states, 6 runs (172 to 221 atoms): 1,012 to 2,733 s each on 16 vCPUs (AMD EPYC, Intel Xeon).", "optB88-vdW single point, with a search for lower electronic states, 5 runs (172 to 221 atoms): 883 to 3,529 s each on 16 vCPUs (AMD EPYC, Intel Xeon).", "rev-vdW-DF2 single point of a molecule in the DFT code, with a search for lower electronic states (33 atoms): 32 s on 16 vCPUs (AMD EPYC).", "optB88-vdW single point of a molecule in the DFT code, with a search for lower electronic states (33 atoms): 22 s on 16 vCPUs (AMD EPYC).", "a run of the DFT code that needed more memory, 6 runs (205 to 221 atoms): 398 to 4,635 s each on 16 vCPUs (AMD EPYC, Intel Xeon).", "optB88-vdW single point, with a search for lower electronic states, 3 runs (205 to 221 atoms): 470 to 661 s each on 32 vCPUs (AMD EPYC, Intel Xeon).", "rev-vdW-DF2 single point, with a search for lower electronic states, 2 runs (205 to 221 atoms): 514 to 1,680 s each on 32 vCPUs (AMD EPYC, Intel Xeon).", "r²SCAN+rVV10 single point, with a search for lower electronic states (205 atoms): 1,404 s on 32 vCPUs (Intel Xeon)."]}